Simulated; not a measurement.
{"formula": "MgGa4", "space_group": "I4/mmm", "property": "relaxed structure and formation energy", "method": {"name": "r²SCAN", "program": "dft", "known_error": "On alloys and other crystals with few anions or none in our tests, it missed measured formation enthalpies by 0.05 eV per atom and volumes by 1.5% on average. Its competing phases and elements may have used any of our builds. Put on one zero, their energies agreed within 0.13 meV per atom in nine of ten, but about one magnetic run in fifty ended in another state."}, "notes": ["A learned potential took the relaxation's first steps, and DFT finished it. No distortion of lower symmetry was looked for, except any that an order of spins or orbitals brings, so the crystal may be unstable against one.", "The hull is built from a list of measured and predicted phases of these elements, in the same method. Most of those were relaxed by a learned potential and then loosely by DFT, which in a few left the potential's cell as it was.", "The states at the Fermi level are averaged over about 0.1 eV.", "A label such as Ga1 counts that element's sites, in the structure's order.", "The formation energy is relative to hcp Mg and α-Ga."], "values": {"formation_energy_eV_per_atom": -0.002, "energy_above_hull_meV_per_atom": 94, "cohesive_energy_eV_per_atom": 2.62, "band_gap_eV": 0.0, "states_at_fermi_level_per_eV_per_atom": 0.31, "unenhanced_sommerfeld_coefficient_mJ_per_K2_per_mol_of_atoms": 0.74, "density_g_per_cm3": 5.27, "volume_Å3_per_atom": 19.11, "magnetic_order": "none", "dimensions_of_bonding": 3, "is_polar": false, "nearest_neighbours_Å": {"Ga–Ga": 2.41, "Mg–Ga": 3.19}, "neighbours": {"Mg": "16 Ga (8 at 3.19 and 8 at 3.45 Å)", "Ga1": "8 Ga (4 at 2.59 and 4 at 2.95 Å) and 4 Mg at 3.45 Å [distorted cuboctahedron]", "Ga2": "5 Ga (1 at 2.41 and 4 at 2.59 Å) and 4 Mg at 3.19 Å"}, "lowest_mixture_of_other_formulas": [{"formula": "Mg2Ga5", "space_group": "I4/mmm", "share_of_atoms": 0.7, "formation_energy_eV_per_atom": -0.137, "structure_is_from": "the Materials Project"}, {"formula": "Ga", "share_of_atoms": 0.3}], "energy_above_that_mixture_meV_per_atom": 94}, "structure": {"cell": {"a": 4.172, "c": 10.983}, "sites": [["Mg", "2a", 0, 0, 0], ["Ga", "4d", 0, 0.5, 0.25], ["Ga", "4e", 0, 0, 0.3905]], "relaxed_in": "r²SCAN", "before_relaxation": {"source": "a guess, made by putting other elements into another crystal's structure, and relaxing or resizing it with learned potentials", "space_group": "I4/mmm", "cell": {"a": 4.123, "c": 11.181}, "sites": [["Mg", "2a", 0, 0, 0], ["Ga", "4d", 0, 0.5, 0.25], ["Ga", "4e", 0, 0, 0.3915]]}}, "notes_on_the_results": {"notes": ["Another structure of this formula, one from Alexandria in space group Imma, lies 4 meV per atom above the crystal, which counts as a tie, and its volume is about 6% smaller.", "The relaxed crystal is itself among the listed phases, one built by analogy with a form of CaGa₄.", "No lower state came from starting with parallel or opposed spins. The first, coarse run had moments, which died in the relaxation."]}, "run_times": {"relaxation_and_ground_state": ["The learned potential PET-MAD, first guess at the structure, which DFT may not use (5 atoms): 6 s on 4 vCPUs (AMD EPYC).", "r²SCAN single point, 8 runs: from 6 s (5 atoms, 392 k-points, light settings) to 15 s (10 atoms, 200 k-points, spin-polarised, light settings) on 4 vCPUs (Intel Xeon), summing to 75 s.", "r²SCAN single point (10 atoms, 288 k-points, spin-polarised, light settings): 8 s on 16 vCPUs (Intel Xeon).", "r²SCAN relaxation, 3 runs (5 atoms): from 23 s (864 k-points, 6 steps) to 31 s (400 k-points, spin-polarised, 7 steps) on 4 vCPUs (Intel Xeon), summing to 85 s.", "r²SCAN single point with band energies (5 atoms, 512 k-points, bands at 187 k-points): 21 s on 4 vCPUs (Intel Xeon).", "Together these used 15 vCPU-minutes."]}}